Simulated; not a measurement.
{"formula": "KCaRhH6", "space_group": "F-43m", "property": "electric field gradients and quadrupole couplings", "method": {"name": "r²SCAN", "program": "dft", "known_error": "In our tests on 74 crystals, 83 quadrupole couplings of various elements lay typically 10% from the measured ones, and within 25% four times in five, though small ones can be far off."}, "notes": ["The gradients are for atoms at rest. Vzz is the tensor's principal value of largest size. A coupling is the size of eQVzz/h, for the isotope's tabulated quadrupole moment Q (Stone, IAEA, INDC(NDS)-0833, 2021).", "Our tests had no ²H.", "The remaining notes are on the crystal's structure and ground state.", "The gap in r²SCAN is typically 20 to 30% too narrow, by our tests."], "structure": {"cell": {"a": 7.51}, "sites": [["K", "4a", 0, 0, 0], ["Ca", "4b", 0.5, 0.5, 0.5], ["Rh", "4c", 0.25, 0.25, 0.25], ["H", "24g", 0.0291, 0.25, 0.25]], "relaxed_in": "r²SCAN", "starting_structure": "a calculated one, made by putting other elements into a structure from the Materials Project or the Crystallography Open Database and relaxing it with the learned potential PET-OMat"}, "values": {"sites": {"K": {"Vzz_1e21_V_per_m2": 0.0}, "Ca": {"Vzz_1e21_V_per_m2": 0.0}, "Rh": {"Vzz_1e21_V_per_m2": 0.0}, "H": {"Vzz_1e21_V_per_m2": 0.98, "asymmetry": 0.03, "Vzz_axis": "along ⟨100⟩ (towards a neighbouring Rh)", "isotope": "2H", "quadrupole_coupling_size_MHz": 0.068, "highest_NQR_line_MHz": 0.051}}}, "ground_state": {"method": "r²SCAN", "program": "dft", "energy_above_hull_meV_per_atom": 0, "magnetic_order": "none"}, "notes_on_the_results": {"notes": ["Among the atoms of H, Vzz lies along 3 different directions."]}, "run_times": {"this_property": ["r²SCAN single point with electric field gradients (9 atoms, 7×7×7 k-mesh): 7 s on 4 vCPUs (Intel Xeon)."]}}